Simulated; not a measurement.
{"fragment": "Cl", "formula": "Cl", "face": "Mo₃Si(110)", "about": "Part of a network of reactions for the thermal atomic layer deposition of Mo3Si on itself. The slab was cut from the crystal at rev-vdW-DF2's lattice (a = 4.891 Å), and is 6.7 Å thick, with its lowest 44% of atoms held and Si outermost. In rev-vdW-DF2 it had the lowest surface energy of 15 endings of 5 low-index faces that aren't polar, each in its smallest cell, at chemical potentials midway between those of the film's equilibria with its two neighbouring solids. In rev-vdW-DF2's tests of this slab with Cl, CO and an adatom, a finer k-mesh than the energies' moved an energy of adsorption by up to 0.008 eV (0.5%), a wider cell (where the site was the same) by 0.005 eV (0.3%), and more held layers by 0.05 eV (3.1%), where the percentages are of those energies' mean size.", "method": "Plane-wave PAW DFT. rev-vdW-DF2 made the structures and vibrations, from starts that learned potentials proposed, and r²SCAN+rVV10, optB88-vdW and RPBE are single points on those structures. optB88-vdW is close kin to rev-vdW-DF2, so their agreement shows little, and RPBE has no dispersion, so it binds large fragments too weakly. A star marks what is adsorbed. Each fragment is alone in its cell on a clean face, where a film that grows is crowded and rough. Energies are electronic, with no zero-point energy unless they say so. The slab is Mo48Si24, with its lowest 32 atoms held, in a cell of 1.35 nm² by 22.5 Å, with a dipole correction. Its k-mesh is 2×2 shifted for structures and 3×3 shifted for energies, which are extrapolated from a Gaussian smearing of 0.2 eV. Each energy had a search for lower electronic states. rev-vdW-DF2's also tested for a magnet, and the other methods have spin only where it found one. Free molecules and solids were relaxed in rev-vdW-DF2 too, in cells and meshes of their own, and each method has one cutoff for them and the slab. Atoms count as bonded within 1.22 times the sum of their covalent radii plus 0.1 Å, and hollows of different stacking aren't told apart. Wavenumbers are with the slab held still, so by the reduced mass the stretch of a bond to one of its atoms is too low, by up to about half where that atom is much the lighter.", "search": "The learned potential PET-MAD relaxed 32 starts, which were made by docking it at random sites. Another learned potential relaxed 48 more starts. DFT relaxed 2 of the proposed structures.", "known_errors": ["Against 9 binding energies of H, O and small molecules on Ru, Rh and Ir, derived from measurements, the mean absolute error was 0.33 eV (29% of the mean size) in rev-vdW-DF2, 0.49 (43%) in r²SCAN+rVV10, 0.33 (29%) in optB88-vdW and 0.29 (25%) in RPBE. In rev-vdW-DF2, all of them were too strong. RPBE's error is mostly that of NH₃ and two alkanes, which it binds too weakly or not at all. In rev-vdW-DF2, 7 differences between them of over 0.2 eV (0.61 on average) were 25% off, and 100% had the right sign. So rev-vdW-DF2 missed our pass mark (0.2 eV and 25%, with differences under 50% off and 85% right in sign). Trends between faces are barely tested. No measured case had a halogen, a precursor or a large ligand, or was on Mo or a compound.", "A random 75 early fragments were searched again, about three times as hard and from another seed. In rev-vdW-DF2 that found a state over 0.1 eV lower (3% of a mean formation energy) in 6 of them, by at most 0.8 eV. The larger ones among them had had about 50 to 65 starts on PET-MAD, where later ones have 112."], "adsorption_energy_eV": {"reaction": "Cl(g) → Cl*", "unpaired_electrons_in_the_gas": 1, "rev-vdW-DF2": -3.34, "r²SCAN+rVV10": -3.35, "optB88-vdW": -3.31, "RPBE": -2.87, "range": "0.48 eV, 15% of their mean size (0.04 eV without RPBE)", "signs": "agree"}, "formation_energy_eV": {"reaction": "HCl(g) → Cl* + 0.5 H2(g)", "rev-vdW-DF2": -1.07, "r²SCAN+rVV10": -1.08, "optB88-vdW": -1.11, "RPBE": -0.67, "range": "0.44 eV, 45% of their mean size (0.04 eV without RPBE)", "signs": "agree"}, "desorption": {"about": "Whole, by detailed balance with an ideal gas, assuming that every collision sticks with no barrier, on 15 sites a nm². It may react sooner. The adsorbate's atoms vibrate harmonically on a rigid slab, with imaginary modes and those under 50 cm⁻¹ raised to that, which understates the entropy of what is loosely bound.", "°C": [200, 300, 400], "rev-vdW-DF2_zero_point_change_on_adsorbing_eV": 0.03, "free_energy_of_adsorption_at_10_Pa_eV": {"rev-vdW-DF2": [-2.36, -2.16, -1.95], "r²SCAN+rVV10": [-2.36, -2.16, -1.96], "optB88-vdW": [-2.33, -2.12, -1.92], "RPBE": [-1.89, -1.69, -1.48]}, "log10_rate_constant_per_s": {"rev-vdW-DF2": [-21.0, -14.9, -10.6], "r²SCAN+rVV10": [-21.1, -14.9, -10.6], "optB88-vdW": [-20.7, -14.6, -10.3], "RPBE": [-16.0, -10.7, -7.1], "range": [5.1, 4.2, 3.5], "range_without_RPBE": [0.4, 0.3, 0.3]}}, "in_rev-vdW-DF2": {"bonded": "Cl to 1 Mo and 1 Si", "bonds_to_the_slab_Å": {"Cl1–Si(s)": [2.25], "Cl1–Mo(s)": [2.68]}, "bader_charge_e": -0.67, "work_function_eV": {"clean": 4.7, "with_it": 4.84}, "d_band_centre_of_the_bonded_atoms_when_clean_eV": -0.28, "largest_move_of_a_slab_atom_Å": 0.08, "wavenumbers_cm-1": "87 99 233", "poses_and_their_eV_above_it_on_the_structures_mesh": [["Cl to 1 Mo and 1 Si", 0.0], ["Cl to 1 Si", 0.03]], "structure_Å": "Cl1 0.00 0.00 1.80; Mo(s) -1.27 0.08 -0.56; Si(s) 1.14 -0.82 0.04"}, "run_times": ["a search for a fragment's poses with the learned potential PET-MAD (73 atoms): 57 s on 16 vCPUs (AMD EPYC).", "relaxations with a learned potential, and not DFT (73 atoms): 4 s on one shared H100.", "rev-vdW-DF2 relaxation of a slab, 3 runs (72 to 73 atoms): 31 to 83 s each on 16 vCPUs (AMD EPYC).", "rev-vdW-DF2 single point on a slab, with a search for lower electronic states, 4 runs (72 to 73 atoms): 19 to 388 s each on 16 vCPUs (AMD EPYC).", "r²SCAN+rVV10 single point on a slab, with a search for lower electronic states, 2 runs (72 to 73 atoms): 95 to 196 s each on 16 vCPUs (AMD EPYC).", "optB88-vdW single point on a slab, with a search for lower electronic states, 2 runs (72 to 73 atoms): 30 to 70 s each on 16 vCPUs (AMD EPYC).", "RPBE single point on a slab, with a search for lower electronic states, 2 runs (72 to 73 atoms): 39 to 47 s each on 16 vCPUs (AMD EPYC).", "rev-vdW-DF2 force constants of an adsorbate by finite differences in the DFT code (73 atoms): 121 s on 16 vCPUs (AMD EPYC)."]}